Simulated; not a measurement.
{"formula": "Sc3Co2Si7", "space_group": "Cmmm", "property": "orbital make-up of the electronic states", "method": {"name": "r²SCAN, with Löwdin's projections of the states", "program": "our DFT code", "known_error": "In our tests on 61 crystals, our DFT code and VASP agreed within 0.05 eV on a centre and 1 point on a share nine times in ten, but another choice of orbitals often changes a share by 10 to 60% of itself, and typically moves a centre by 0.1 eV, or by 0.3 for an early metal's d and 0.7 for a metal's p."}, "notes": ["Our DFT code projects the states on free atoms' orbitals, made orthogonal by Löwdin's method, and our own script averages over energy, so counts and shares are approximate.", "A shell's centre is the mean energy of the middle 80% of its filled states, over all its element's atoms, and its marks are the means around their 10% and 90% points. Its count includes its share of the bonds, so a formally empty shell has one too.", "Energies are from the Fermi level, and states are counted down to −12 eV, or −17 for Sc 3d and Si 3p. A shell may have gaps between its marks, so its centre is a mean and needn't be a level. Weight in a distant band can pull a mark far out, and the centre too.", "Densities of states are of both spins, and are converged to about 5%, except beside narrow peaks and in dips. Those at the Fermi level are averaged over about 0.1 eV, so beside a steep edge they take in its tail.", "The rest of the states lies in shells that aren't named, such as most elements' outer s, or in no orbital, as between the atoms. Most metals' empty p shells aren't projected on, so their neighbours' counts and shares take in part of that weight.", "The d shell of Sc is wide enough to take in part of the neighbours' states, so its weight in the filled states and at the Fermi level can be too high.", "The remaining notes are on the crystal's structure and ground state.", "r²SCAN puts the magnetic metals Cr, Fe and Co too low in energy beside many of their compounds, so one that has been made can seem unstable, most of all where that element is among its competing phases."], "values": {"filled_shells": {"Sc 3d": {"electrons_per_atom": 2.1, "centre_eV": -2.54, "lower_mark_eV": -7.4, "upper_mark_eV": -0.3}, "Co 3d": {"electrons_per_atom": 8.1, "centre_eV": -2.53, "lower_mark_eV": -4.5, "upper_mark_eV": -0.9}, "Si 3p": {"electrons_per_atom": 2.9, "centre_eV": -4.2, "lower_mark_eV": -8.8, "upper_mark_eV": -1.2}}, "states_at_the_fermi_level_per_eV_per_atom": 0.49, "mean_states_per_eV_per_atom_in_ranges_from_the_fermi_level": {"−1.5 to 0 eV": 0.5, "−0.3 to 0 eV": 0.56, "0 to 0.3 eV": 0.39, "0 to 1.5 eV": 0.33}, "shares_at_the_fermi_level_percent": {"Sc 3d": 32, "Si 3p": 30, "Co 3d": 23, "the rest": 15}, "states_at_the_fermi_level_per_eV_per_atom_of_its_element": {"Sc 3d": 0.64, "Co 3d": 0.68, "Si 3p": 0.25}}, "structure": {"cell": {"a": 3.878, "b": 23.675, "c": 3.876}, "sites": [["Sc", "2a", 0, 0, 0], ["Sc", "4j", 0, 0.3162, 0.5], ["Co", "4i", 0, 0.1289, 0], ["Si", "2c", 0.5, 0, 0.5], ["Si", "4i", 0, 0.2214, 0], ["Si", "4i", 0, 0.4128, 0], ["Si", "4j", 0, 0.087, 0.5]], "relaxed_in": "r²SCAN", "starting_structure": "a guess, made by putting other elements into a known structure and scaling its cell"}, "ground_state": {"method": "r²SCAN", "program": "our DFT code", "energy_above_hull_meV_per_atom": 55, "magnetic_order": "none"}, "notes_on_the_results": {"notes": ["Within 1.5 eV of the Fermi level the density of states, per eV and atom and averaged over about 0.1 eV, is highest (0.58) at −1.40 eV. Within 1.5 eV of the Fermi level it is lowest (0.23) at +1.10 eV."]}, "run_times": {"this_property": ["Our DFT code, r²SCAN single point with density of states (12 atoms, 9×9×9 k-mesh, 17×17×17 k-mesh for the density of states): 47 s on 16 vCPUs (AMD EPYC)."]}}